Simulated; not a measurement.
{"formula": "TaNbVMo", "space_group": "Imm2", "property": "electric field gradients and quadrupole couplings", "method": {"name": "r²SCAN", "program": "dft", "known_error": "In our tests on 74 crystals, none a known magnet or with a U, 83 quadrupole couplings lay typically 10% from the measured ones, but small ones can be far off, and in four salts with nearly degenerate d orbitals Fe's Mössbauer splittings were mostly 1.6 to 3 times too large."}, "notes": ["The gradients are for atoms at rest. Vzz is the tensor's principal value of largest size. A coupling is the size of eQVzz/h, for the isotope's tabulated quadrupole moment Q (Stone, IAEA, INDC(NDS)-0833, 2021).", "Spin–orbit coupling is left out, which can move the gradients at and beside Ta. In our tests it moved some heavy elements' by next to nothing, and Bi's in Bi₂Se₃ by over half.", "The gradients are those of the magnetic state, whose order, uneven filling of the orbitals or slight distortion can give a site a gradient or an asymmetry that the structure's symmetry forbids. Where it makes a site's atoms differ, the largest is given. An NQR line leaves out the hyperfine field of that order, which would split it."], "caution": "Some of these results are doubtful; see the notes after them.", "values": {"sites": {"Ta": {"Vzz_1e21_V_per_m2": -6.75, "asymmetry": 0.19, "isotope": "181Ta", "quadrupole_coupling_size_MHz": 518, "highest_NQR_line_MHz": 110}, "Nb": {"Vzz_1e21_V_per_m2": -2.47, "asymmetry": 0.35, "Vzz_axis": "along c", "isotope": "93Nb", "quadrupole_coupling_size_MHz": 19.1, "highest_NQR_line_MHz": 3.15}, "V": {"Vzz_1e21_V_per_m2": -0.53, "asymmetry": 0.84, "isotope": "51V", "quadrupole_coupling_size_MHz": 0.661, "highest_NQR_line_MHz": 0.131}, "Mo": {"Vzz_1e21_V_per_m2": 2.54, "asymmetry": 0.99, "isotope": "95Mo", "quadrupole_coupling_size_MHz": 1.35, "highest_NQR_line_MHz": 0.358}}}, "structure": {"cell": {"a": 3.18, "b": 4.504, "c": 9.092}, "sites": [["Ta", "2a", 0, 0, 0], ["Nb", "2b", 0, 0.5, 0.2374], ["V", "2b", 0, 0.5, 0.7596], ["Mo", "2a", 0, 0, 0.4935]], "relaxed_in": "r²SCAN", "starting_structure": "a calculated one from the Alexandria database"}, "ground_state": {"method": "r²SCAN", "program": "dft", "energy_above_hull_meV_per_atom": 77, "magnetic_order": "ferromagnetic", "kind_of_order_is_decided_in_this_method": false}, "notes_on_the_results": {"notes": ["By Löwdin's projections, Nb's d orbitals hold 4.41 electrons, and dxy + dx²−y² − (dxz + dyz)/2 − dz² is −0.01, with z along the axis of Vzz. These counts move charge from anions to cations, so they compare only between sites with like neighbours, and to about 0.03 electron. A positive imbalance makes Vzz more positive, but uneven p orbitals, which aren't counted, often outweigh it.", "At Ta, V and Mo, a coarser mesh of k-points may change the gradient by up to a quarter, or by 0.04 × 10²¹ V/m² where it is small.", "Where the asymmetry is near 1, Vzz's sign and axis say little.", "The remaining notes are on the crystal's structure and ground state.", "The magnetic order is undecided, since the lowest states are too close to rank with confidence. DFT often gives a metal weak moments that the real one lacks, so this one's may not be real."]}, "run_times": {"this_property": ["r²SCAN single point with electric field gradients, 2 runs (4 atoms, spin-polarised): 97 s (6,561 k-points) and 4.5 min (16,000 k-points) on 16 vCPUs (AMD EPYC).", "r²SCAN single point (4 atoms, 3,456 k-points, spin-polarised): 76 s on 16 vCPUs (AMD EPYC).", "Together these used 2.0 vCPU-hours."]}}